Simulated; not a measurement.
{"formula": "Rb4HgF7", "space_group": "C2/m", "property": "band gap", "method": {"name": "HSE06, without phonons or spin–orbit coupling, but for the values that name the coupling", "program": "dft", "known_error": "We have no test on such magnets, and in our tests on 44 magnetic insulators of 3d metals HSE06 missed the measured gap by 0.7 eV on average."}, "notes": ["Whether the gap is direct is judged in the zone of the magnetic cell, which is twice as large as the crystal's primitive cell and folds its bands.", "That is with the moments along c, and is only an estimate, since a magnet's band edges may be other states in the two methods.", "The remaining notes are on the crystal's structure and ground state.", "r²SCAN can choose the wrong magnetic order, or give one to a crystal that really has none."], "caution": "The crystal's structure or ground state is in some doubt; see the notes after the results.", "structure": {"cell": {"a": 13.716, "b": 4.751, "c": 9.231, "beta": 124.73}, "sites": [["Rb", "4i", 0.2634, 0, 0.6581], ["Rb", "4i", 0.423, 0, 0.2336], ["Hg", "2a", 0, 0, 0], ["F", "2b", 0, 0.5, 0], ["F", "4i", 0.0743, 0, 0.2681], ["F", "4i", 0.1643, 0, 0.0301], ["F", "4i", 0.3586, 0, 0.4614]], "relaxed_in": "r²SCAN", "starting_structure": "a calculated one from the Alexandria database"}, "values": {"band_gap_eV": 1.76, "gap_type": "direct", "least_direct_gap_eV": 1.76, "band_gap_with_spin_orbit_eV": 1.76, "sizes_of_the_largest_moments_within_atomic_spheres_μB": {"Hg": 0.34, "F": 0.17}}, "ground_state": {"method": "r²SCAN", "program": "dft", "energy_above_hull_meV_per_atom": 10, "band_gap_eV": 0.58, "band_gap_with_spin_orbit_eV": 0.58, "magnetic_order": "antiferromagnetic", "kind_of_order_is_decided_in_this_method": false}, "notes_on_the_results": {"notes": ["Spin–orbit coupling doesn't change the gap in r²SCAN on this structure, and so is taken not to change HSE06's.", "The remaining notes are on the crystal's structure and ground state.", "The magnetic order is undecided, since the lowest states are too close to rank with confidence.", "The gap depends on the order: in r²SCAN and on the same k-points, another state, with a net moment of 1.0 μB per formula unit, has a gap that is 0.14 eV narrower."]}, "run_times": {"this_property": ["HSE06 single point with band energies (24 atoms, 18 k-points, bands at 7 k-points, spin-polarised): 60 s on 16 vCPUs (Intel Xeon)."]}}